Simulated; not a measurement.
{"formula": "Re2SbO6", "space_group": "C2/c", "property": "Seebeck coefficient against doping and temperature", "of": {"carriers": "holes"}, "method": {"name": "Boltzmann equation at a constant relaxation time, on r²SCAN's bands with spin–orbit coupling", "program": "The DFT code and BoltzTraP2 26.3.1", "known_error": "In our tests on six undoped semimetals at 300 K, it had the wrong sign in four, and missed the measured coefficients by 9 to 177 μV/K. In later tests with the DFT code on ScAs and WSi₂, whose bands overlap by over 1 eV, it had the right signs, and missed their small coefficients by up to 7 μV/K. Our only test on a doped crystal whose bands overlap by over 0.1 eV in r²SCAN was Cu₃SbSe₄, which is really a semiconductor, and there it missed measured coefficients by up to 340 μV/K. Our checks add no k-points between the lines that a note describes, so a value can occasionally be off by several times what they show, above all where many bands cross near an edge, as in a supercell."}, "notes": ["Each mass is that of one parabolic band with as many holes and the same conductivity or Seebeck coefficient. Those are of the holes alone, and count the undoped crystal's own among them.", "While one sign of carrier conducts, the coefficient depends on how the relaxation time changes with energy, and not on its length. The second set of values has scattering in proportion to the density of states, which in doped crystals missed measurements by more, nearly always falling short, and sometimes had the wrong sign. Among undoped semimetals it had the measured sign in CoSi, NbP, NbAs, TaAs and ScAs, but on r²SCAN's bands not in Fe₂VAl.", "Doping only moves the Fermi level in the static crystal's bands, which is crude at 10²¹ per cm³. Phonon drag and polarons are left out, and whether the crystal can be so doped or so heated isn't calculated."], "caution": "Some of these results are doubtful; see the notes after them.", "structure": {"cell": {"a": 16.066, "b": 4.941, "c": 5.485, "beta": 91.81}, "sites": [["Re", "8f", 0.1816, 0.2331, 0.3905], ["Sb", "4e", 0, 0.696, 0.25], ["O", "8f", 0.0693, 0.4114, 0.4254], ["O", "8f", 0.141, 0.0292, 0.1133], ["O", "8f", 0.2152, 0.4763, 0.6721]], "relaxed_in": "r²SCAN", "starting_structure": "a calculated one from the Materials Project"}, "values": {"net_doping_per_cm3": [1e+18, 1e+19, 1e+20, 1e+21], "seebeck_coefficient_microvolt_per_K": {"300 K": [-9, -9, -9, -14], "600 K": [-13, -13, -14, -22], "900 K": [-14, -14, -15, -24]}, "seebeck_coefficient_with_scattering_by_density_of_states_microvolt_per_K": {"300 K": [3, 3, 2, -9], "600 K": [6, 6, 5, -1], "900 K": [12, 12, 12, 8]}, "seebeck_coefficient_by_axis_microvolt_per_K": {"best conducting": {"300 K": [-5, -5, -5, -11], "600 K": [-4, -4, -6, -19], "900 K": [-3, -3, -4, -17]}, "second": {"300 K": [-14, -14, -14, -18], "600 K": [-24, -24, -24, -29], "900 K": [-26, -26, -27, -33]}, "third": {"300 K": [-1, -1, -1, 2], "600 K": [3, 3, 3, 7], "900 K": [7, 7, 7, 12]}}, "conductivity_over_relaxation_time_1e18_per_ohm_m_s": {"300 K": [100, 100, 100, 97], "600 K": [100, 100, 99, 93], "900 K": [93, 93, 93, 88]}, "conductivity_over_relaxation_time_by_axis_1e18_per_ohm_m_s": {"best conducting": {"300 K": [170, 170, 160, 160], "600 K": [150, 150, 150, 150], "900 K": [140, 140, 140, 130]}, "second": {"300 K": [140, 140, 140, 130], "600 K": [140, 140, 140, 130], "900 K": [130, 130, 130, 120]}, "third": {"300 K": [7.1, 7.1, 7.1, 7.2], "600 K": [7.2, 7.2, 7.2, 7.3], "900 K": [7.4, 7.4, 7.4, 7.6]}}, "undoped_seebeck_coefficient_microvolt_per_K": {"300 K": -9, "600 K": -13, "900 K": -14}, "undoped_seebeck_coefficient_with_scattering_by_density_of_states_microvolt_per_K": {"300 K": 3, "600 K": 6, "900 K": 12}, "undoped_seebeck_coefficient_by_axis_microvolt_per_K": {"best conducting": {"300 K": -5, "600 K": -4, "900 K": -3}, "second": {"300 K": -14, "600 K": -24, "900 K": -26}, "third": {"300 K": -1, "600 K": 3, "900 K": 7}}, "undoped_conductivity_over_relaxation_time_1e18_per_ohm_m_s": {"300 K": 100, "600 K": 100, "900 K": 93}, "undoped_conductivity_over_relaxation_time_by_axis_1e18_per_ohm_m_s": {"best conducting": {"300 K": 170, "600 K": 150, "900 K": 140}, "second": {"300 K": 140, "600 K": 140, "900 K": 130}, "third": {"300 K": 7.1, "600 K": 7.2, "900 K": 7.4}}, "undoped_carriers_of_each_sign_per_cm3": {"300 K": 1.9e+21, "600 K": 2e+21, "900 K": 2.1e+21}, "fermi_level_below_the_valence_band_top_eV": {"300 K": [0.23, 0.23, 0.24, 0.28], "600 K": [0.24, 0.24, 0.24, 0.29], "900 K": [0.25, 0.25, 0.25, 0.3]}, "conductivity_mass_in_electron_masses": {"300 K": [1.3, 1.3, 1.3, 1.4], "600 K": [1.4, 1.4, 1.4, 1.4], "900 K": [1.5, 1.5, 1.5, 1.6]}, "seebeck_mass_in_electron_masses": {"300 K": [1.4, 1.4, 1.3, 1.2], "600 K": [1.3, 1.3, 1.2, 1.0], "900 K": [1.1, 1.1, 1.1, 0.94]}, "overlap_of_these_bands_eV": 0.43}, "ground_state": {"method": "r²SCAN", "program": "dft", "energy_above_hull_meV_per_atom": 0, "magnetic_order": "none"}, "notes_on_the_results": {"notes": ["The undoped crystal's own electrons and holes change the coefficient by 10 μV/K or more up to 10²¹ per cm³ at 300 K, up to 10²¹ at 600 K and up to 10²¹ at 900 K, and the second set's often at heavier doping and lower temperature too. Those values, of which some even have their sign reversed, hang on the overlap, and on giving electrons and holes the same relaxation time. r²SCAN can close a real gap. HSE06 gives these bands no gap.", "The bands have an overlap of 0.43 eV, against an overlap of 0.54 eV without spin–orbit coupling. A narrow gap or an overlap can change much with the method, and these results with it.", "Within 0.3 eV of their top, the valence bands have maxima at a point near k = (0.56, 0.49, 0.28) (4 valleys) and at a point near k = (1, 0.36, −0.5) (2 valleys, 0.03 eV lower). Here k is in the reciprocal axes of the conventional cell. Valleys with a barrier of under 15 meV between them count as one. Where two bands cross, the interpolation can make the crossing look like a valley.", "The sums count the calculated bands' states within 1.2 eV of the band edges, with BoltzTraP2's limit on the Fermi function's argument (fd._FD_XMAX) set to 60. For the second set, our script finds the mean squared velocity at each energy in bins of 0.005 meV, on up to eight randomly shifted k-meshes.", "BoltzTraP2 interpolated the bands from 2,748 k-points that symmetry leaves distinct, and misses further points near the edges by about 1 meV. The crystal's lattice planes lie up to 8.0 Å apart, so each k-point near a band edge was put on a line of 16 across the zone, at right angles to those planes. As a check, the sums were repeated with lines of half as many, and with a Fourier series that is smoother from one line to the next, and on a coarser mesh of the interpolated bands, each time with other random shifts. That changes the given tables of Seebeck coefficients and conductivities by 2% or less, with a coefficient's size taken as at least 86 μV/K and at most 500.", "If the real crystal has a gap, even HSE06 may leave it too narrow or closed, since the structure was relaxed without one, which can move the bonds that set it.", "The undoped values hang on the overlap, and the coefficient above all on the assumption that electrons and holes have the same relaxation time. At 300, 600 and 900 K the two sets disagree even in its sign, so the bands alone don't settle it.", "The values without an axis are for grains of all orientations side by side. In so low a symmetry the axes are the conductivity's principal ones, which are found anew at each doping and temperature. It can conduct under 5% as well along the third as it does at best, so the coefficient there is of little use, and a few carriers of the other sign can set it.", "No doping that was calculated gives the coefficient the carriers' own sign, so they have no power factor."]}, "run_times": {"this_property": ["r²SCAN+SOC single point with band energies, 6 runs (18 atoms, 240 k-points): from 41 s (bands at 68 k-points) to 77 s (bands at 150 k-points) on 16 vCPUs (AMD EPYC), summing to 5.9 min.", "r²SCAN+SOC single point with band energies, 9 runs (18 atoms, 240 k-points): from 93 s (bands at 234 k-points) to 5.2 min (bands at 233 k-points) on 16 vCPUs (Intel Xeon), summing to 31 min.", "BoltzTraP2, band interpolation and Boltzmann transport, 3 runs (18 atoms, 8 bands): from 1.9 min (1,472 irreducible k-points) to 4.1 min (2,748 irreducible k-points) on 16 vCPUs (AMD EPYC), summing to 9.2 min.", "BoltzTraP2, band interpolation and Boltzmann transport (18 atoms, 8 bands, 2,748 irreducible k-points): 1.8 min on 4 vCPUs (AMD EPYC).", "BoltzTraP2, band interpolation and search for valleys (18 atoms, 8 bands, 653 irreducible k-points): 26 s on 4 vCPUs (AMD EPYC).", "Together these used 12 vCPU-hours."]}}